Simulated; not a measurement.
{"material": "amorphous SiO₂/largely crystalline HfO₂ with an oxide layer of 75% Dy and 25% Tl", "family": "dipole layers between amorphous silica and largely crystalline hafnia", "design": {"dopant": "Tl", "codopant": "Dy", "share": 75}, "added_cations_1e14_per_cm2": {"Dy": 5.44, "Tl": 1.81}, "method": "Learned potentials made this structure. NEP89 quenched the two films, and PET-MAD relaxed them, and then, with every mass set to 25 u, melted the middle of the stack at 5000 K, held it at 3200 K for 4.5 ps, cooled it to 1400 K in 9 ps and then to 100 K, and relaxed it. r²SCAN in our DFT code at 500 eV (PAW, Γ point, dipole correction) then relaxed it for up to 12 steps, towards 0.12 eV/Å. Atoms tagged 0 stayed where the potentials put them, and those tagged 2 moved as one body. The undoped stacks' and crystalline oxides' values were calculated beforehand in our DFT code, with the same PAW files. A threshold shift is the vacuum step of a blank, which is the same stack with a layer of HfO₂, less this stack's. The learned potential is poor for open 4f shells, so it melted Y in place of Dy, and only the DFT relaxation tells the two apart. There Dy is trivalent, with its 4f electrons held in the core, so their levels are left out of the gap.", "check_against_measurements": "This method missed its check: for six elements, differences between mean shifts were 0.32 V off, where 0.25 was allowed and predicting no change gives 0.44. That supports a large change's direction, and not its size. The other quantities are unchecked. Measured with Dy alone, in other stacks: about −0.25 V from a 1 nm cap, of which an unknown share reached the interface (Van Elshocht et al., Journal of Vacuum Science and Technology B 27, 209, 2009). No measured shift was compared for Tl.", "limits": "There is no silicon channel, gate metal or fixed charge, and the layer was put at the interface by hand. The potentials have no explicit long-range electrostatics. PET-MAD's energies favour large dipoles more than r²SCAN's do, so it probably exaggerates differences between layers. The slab's free faces can set its gap. The melt's height is fixed by an assumed volume for each oxide, which the added thickness mostly repeats.", "note": "This is one small glass. Its step scatters from glass to glass by 0.6 to 1.2 V, depending on the layer, so only the mean of many is a prediction. A state's shares are as our DFT code divides it among the atoms, and another division would give other shares.", "caution": "Some of these results are doubtful; see the notes after them.", "zero_of_the_shifts": "The blank only adds HfO₂ to HfO₂, which should shift nothing, yet its vacuum step lies 0.26 ± 0.05 V from that of the stack with no layer, for an unknown cause. So the zero of these shifts is unsure by about that much, and those from the blank were mostly more negative than the measured ones.", "threshold_shift_of_all_cells_V": {"mean": -0.504, "standard_error": 0.078, "cells": 124, "mean_from_the_stack_with_no_layer": -0.222}, "r2SCAN": {"vacuum_step_hafnia_less_silica_eV": -1.252, "slab_gap_eV": 3.587, "highest_filled_state_shares": {"Si": 0.04, "O": 0.67, "Hf": 0.0, "Dy": 0.0, "Tl": 0.29}, "lowest_empty_state_shares": {"Si": 0.0, "O": 0.46, "Hf": 0.52, "Dy": 0.02, "Tl": 0.0}, "threshold_shift_V": -0.288, "largest_force_left_eV_per_angstrom": 0.483, "dopants": {"Dy": {"effective_coordination_number": 5.41, "oxygen_bond_angstrom": 2.259, "share_of_its_oxygens_on_Si": 0.25, "share_of_its_oxygens_on_Hf": 0.75}, "Tl": {"effective_coordination_number": 3.1, "oxygen_bond_angstrom": 2.648, "share_of_its_oxygens_on_Si": 0.71, "share_of_its_oxygens_on_Hf": 0.14}}, "Si_O_Si_bridges": 43, "oxygens_on_one_Si": 10, "O_O_bonds": 0}, "structure_from_the_learned_potentials": {"cell_angstrom": [10.5, 10.5, 30.0], "elements": "Si O Si O O O O Si Si Si O Si Si O O O O O Si O O O Si Si O O Si O O Si Si O Si O O O O O Si O O Si O O O O O Si Si O O O O Si Si O O O O O O Si Si O O O O Si O Si O O O Hf Hf O Hf Hf O Hf Hf O O O O O O O O O Hf Hf Hf O O O O O O O Hf Hf Hf Hf O O O O Hf O O O Hf O O Hf O O O O O Hf O O O O O Hf O O O O Hf O Hf Hf Hf Hf O O O O O Hf O O Dy O Dy O O O Dy Dy Dy Dy O O Tl Tl O O", "tags": "111110010000110110011101010101100001001110000101001011000001110010111011222111211211211111222111121211121212111112122212112122121112111112111221111111111111111111", "positions_angstrom": [[6.231, 5.982, 9.911], [9.396, 9.128, 12.997], [1.582, 4.291, 10.885], [5.138, 3.759, 15.592], [7.15, 0.202, 10.02], [4.228, 0.771, 6.321], [3.615, 0.023, 8.676], [0.736, 6.944, 10.246], [8.544, 1.323, 6.437], [1.654, 8.799, 6.941], [7.317, 7.693, 6.418], [6.32, 3.353, 6.473], [6.941, 2.045, 13.588], [7.05, 2.71, 10.497], [10.498, 6.438, 8.862], [7.064, 5.983, 11.267], [0.647, 5.607, 11.201], [3.289, 8.769, 6.772], [4.272, 9.977, 7.291], [6.756, 8.82, 11.85], [0.756, 0.234, 12.412], [7.921, 3.32, 13.273], [1.027, 1.058, 6.152], [5.835, 3.014, 9.554], [3.034, 5.487, 8.338], [4.502, 2.388, 10.343], [7.544, 6.204, 7.061], [0.163, 8.241, 11.024], [8.376, 9.32, 8.301], [4.576, 1.733, 11.83], [8.937, 4.19, 14.166], [3.107, 3.1, 7.447], [0.102, 6.146, 7.282], [7.594, 2.522, 5.888], [7.888, 10.376, 6.021], [7.436, 0.76, 12.697], [9.104, 5.886, 6.754], [1.35, 9.315, 8.483], [1.68, 1.425, 11.78], [9.633, 0.013, 10.416], [1.356, 3.765, 9.358], [2.081, 4.222, 7.982], [1.308, 1.248, 7.758], [0.946, 4.78, 6.975], [2.177, 1.953, 5.374], [1.22, 2.982, 11.773], [8.712, 1.345, 8.081], [6.698, 10.367, 11.533], [7.343, 9.203, 7.021], [6.665, 4.953, 6.48], [3.112, 1.474, 12.496], [1.139, 9.95, 5.894], [5.105, 0.21, 11.639], [3.439, 6.079, 9.801], [8.544, 0.18, 9.205], [5.803, 9.532, 7.413], [6.145, 2.661, 7.952], [0.892, 7.412, 6.633], [7.179, 6.339, 8.64], [7.029, 1.74, 15.185], [3.1, 4.914, 10.931], [10.229, 9.668, 11.686], [2.012, 0.276, 8.869], [4.918, 3.121, 5.636], [2.322, 7.253, 10.071], [10.025, 1.533, 5.792], [1.8, 0.906, 10.278], [9.396, 9.364, 14.657], [5.489, 4.602, 9.494], [3.613, 2.255, 6.147], [4.839, 6.886, 9.999], [0.079, 8.527, 15.436], [2.05, 9.644, 22.777], [9.056, 7.973, 23.907], [0.316, 5.536, 22.299], [3.805, 3.612, 21.217], [9.052, 2.629, 21.66], [8.963, 1.706, 16.418], [9.065, 4.547, 22.804], [3.839, 5.561, 18.445], [5.572, 8.031, 20.232], [7.306, 6.728, 24.035], [7.336, 8.972, 20.552], [7.255, 1.1, 21.514], [5.554, 1.581, 23.482], [7.301, 6.347, 20.334], [5.494, 4.331, 18.39], [7.498, 1.26, 17.672], [0.324, 6.363, 20.409], [1.968, 9.69, 18.65], [3.797, 0.245, 23.314], [7.298, 0.245, 23.326], [5.553, 7.981, 23.901], [9.168, 6.925, 18.399], [8.489, 5.737, 14.292], [0.332, 8.982, 20.555], [2.042, 1.668, 19.65], [3.808, 9.167, 24.617], [9.076, 9.735, 18.921], [9.056, 1.577, 23.497], [0.215, 0.352, 19.541], [2.052, 2.276, 17.595], [3.913, 0.355, 19.47], [3.816, 5.54, 22.297], [5.399, 7.07, 18.513], [2.055, 1.581, 23.479], [7.08, 6.318, 16.723], [2.045, 7.074, 22.1], [7.221, 5.443, 18.491], [3.791, 1.061, 21.457], [9.078, 1.618, 19.879], [2.102, 6.93, 18.439], [2.06, 2.619, 21.656], [5.566, 4.553, 22.794], [8.749, 4.254, 18.346], [0.295, 0.243, 23.324], [5.546, 7.073, 22.095], [3.806, 6.726, 24.038], [3.747, 6.266, 20.362], [0.302, 9.163, 24.626], [3.796, 8.996, 16.002], [7.374, 0.375, 19.544], [7.295, 9.166, 24.626], [0.521, 5.729, 16.371], [2.065, 4.551, 22.796], [0.306, 6.722, 24.044], [7.313, 3.641, 21.211], [7.321, 5.537, 22.297], [0.318, 3.666, 21.103], [8.016, 8.561, 15.075], [2.302, 4.149, 18.272], [5.555, 9.646, 22.765], [4.542, 5.404, 14.876], [5.604, 9.756, 18.835], [1.246, 4.517, 14.961], [9.092, 7.944, 20.137], [5.564, 2.617, 21.635], [2.052, 7.976, 23.906], [3.787, 1.33, 17.589], [0.176, 1.424, 17.63], [0.39, 1.099, 21.509], [9.059, 7.07, 22.099], [9.05, 9.64, 22.78], [2.028, 7.921, 20.192], [9.498, 0.4, 15.076], [5.558, 1.689, 19.678], [5.624, 8.069, 16.442], [1.798, 2.834, 15.725], [0.208, 5.171, 18.61], [5.606, 7.002, 14.275], [3.933, 6.286, 16.527], [2.777, 5.29, 14.05], [1.999, 8.4, 16.765], [7.401, 7.226, 13.029], [9.095, 6.852, 16.147], [5.667, 2.396, 17.108], [5.457, 2.448, 12.995], [9.183, 3.514, 15.639], [8.909, 3.939, 10.365], [3.912, 8.55, 12.59], [3.766, 8.982, 20.473], [10.425, 4.249, 13.558]]}, "structure_after_r2SCAN": {"cell_angstrom": [10.5, 10.5, 30.0], "elements": "Si O Si O O O O Si Si Si O Si Si O O O O O Si O O O Si Si O O Si O O Si Si O Si O O O O O Si O O Si O O O O O Si Si O O O O Si Si O O O O O O Si Si O O O O Si O Si O O O Hf Hf O Hf Hf O Hf Hf O O O O O O O O O Hf Hf Hf O O O O O O O Hf Hf Hf Hf O O O O Hf O O O Hf O O Hf O O O O O Hf O O O O O Hf O O O O Hf O Hf Hf Hf Hf O O O O O Hf O O Dy O Dy O O O Dy Dy Dy Dy O O Tl Tl O O", "tags": "111110010000110110011101010101100001001110000101001011000001110010111011222111211211211111222111121211121212111112122212112122121112111112111221111111111111111111", "positions_angstrom": [[6.188, 5.972, 9.859], [9.28, 9.174, 12.93], [1.596, 4.31, 10.864], [4.3, 3.547, 16.095], [7.186, 0.158, 10.083], [4.228, 0.771, 6.321], [3.615, 0.023, 8.676], [0.732, 6.968, 10.233], [8.544, 1.323, 6.437], [1.654, 8.799, 6.941], [7.317, 7.693, 6.418], [6.32, 3.353, 6.473], [6.828, 2.177, 13.53], [6.914, 2.668, 10.514], [10.498, 6.438, 8.862], [7.03, 5.916, 11.201], [0.652, 5.617, 11.156], [3.289, 8.769, 6.772], [4.272, 9.977, 7.291], [6.572, 8.875, 11.968], [0.707, 0.246, 12.418], [7.781, 3.405, 13.068], [1.027, 1.058, 6.152], [5.748, 3.022, 9.531], [3.034, 5.487, 8.338], [4.368, 2.485, 10.322], [7.544, 6.204, 7.061], [0.142, 8.25, 11.022], [8.376, 9.32, 8.301], [4.476, 1.826, 11.803], [8.902, 4.196, 13.89], [3.107, 3.1, 7.447], [0.102, 6.146, 7.282], [7.594, 2.522, 5.888], [7.888, 10.376, 6.021], [7.282, 0.828, 12.756], [9.104, 5.886, 6.754], [1.35, 9.315, 8.483], [1.652, 1.41, 11.779], [9.666, 0.039, 10.38], [1.362, 3.756, 9.349], [2.081, 4.222, 7.982], [1.308, 1.248, 7.758], [0.946, 4.78, 6.975], [2.177, 1.953, 5.374], [1.249, 2.975, 11.718], [8.712, 1.345, 8.081], [6.606, 10.404, 11.57], [7.343, 9.203, 7.021], [6.665, 4.953, 6.48], [3.06, 1.492, 12.54], [1.139, 9.95, 5.894], [5.043, 0.338, 11.599], [3.42, 6.123, 9.784], [8.544, 0.18, 9.205], [5.803, 9.532, 7.413], [6.145, 2.661, 7.952], [0.892, 7.412, 6.633], [7.179, 6.339, 8.64], [6.868, 2.089, 15.144], [3.101, 4.958, 10.917], [10.191, 9.675, 11.672], [2.012, 0.276, 8.869], [4.918, 3.121, 5.636], [2.307, 7.292, 10.038], [10.025, 1.533, 5.792], [1.821, 0.864, 10.296], [9.228, 9.318, 14.601], [5.45, 4.609, 9.416], [3.613, 2.255, 6.147], [4.832, 6.902, 9.948], [-0.049, 8.433, 15.29], [1.996, 8.977, 22.372], [9.002, 7.306, 23.502], [0.263, 4.869, 21.894], [3.752, 2.934, 20.849], [9.002, 1.972, 21.28], [8.884, 1.757, 16.421], [9.011, 3.88, 22.4], [3.831, 4.914, 17.912], [5.5, 7.363, 19.845], [7.252, 6.061, 23.63], [7.252, 8.328, 20.132], [7.181, 0.422, 21.106], [5.5, 0.913, 23.077], [7.265, 5.706, 19.955], [5.563, 3.775, 18.286], [7.413, 0.769, 17.336], [0.275, 5.71, 20.013], [1.934, 9.074, 18.246], [3.743, -0.422, 22.909], [7.244, -0.423, 22.921], [5.499, 7.314, 23.496], [9.087, 6.267, 18.089], [8.515, 5.746, 14.056], [0.291, 8.35, 20.144], [2.011, 1.03, 19.263], [3.754, 8.5, 24.212], [9.022, 9.099, 18.51], [9.002, 0.91, 23.092], [0.165, -0.246, 19.137], [2.012, 1.782, 17.19], [3.794, -0.294, 19.054], [3.763, 4.872, 21.892], [5.356, 6.429, 18.124], [2.001, 0.914, 23.074], [7.05, 5.856, 16.374], [1.991, 6.407, 21.696], [7.23, 4.891, 18.084], [3.738, 0.382, 21.053], [9.004, 0.974, 19.49], [2.038, 6.31, 18.067], [2.01, 1.959, 21.262], [5.513, 3.886, 22.389], [8.682, 3.518, 17.825], [0.242, -0.424, 22.92], [5.493, 6.406, 21.69], [3.752, 6.059, 23.633], [3.704, 5.579, 19.933], [0.248, 8.496, 24.221], [3.699, 8.61, 15.504], [7.308, -0.261, 19.118], [7.242, 8.498, 24.221], [0.525, 5.534, 16.003], [2.012, 3.884, 22.391], [0.253, 6.055, 23.639], [7.266, 2.97, 20.833], [7.267, 4.87, 21.892], [0.257, 2.997, 20.73], [7.876, 8.414, 14.974], [2.191, 3.59, 17.989], [5.501, 8.978, 22.36], [4.409, 4.914, 14.661], [5.53, 9.099, 18.353], [1.09, 4.132, 14.683], [9.033, 7.338, 19.801], [5.51, 1.958, 21.247], [1.998, 7.309, 23.501], [3.702, 0.747, 17.215], [0.118, 1.061, 17.384], [0.327, 0.432, 21.106], [9.005, 6.402, 21.694], [8.996, 8.973, 22.375], [1.984, 7.26, 19.807], [9.214, 0.336, 15.067], [5.476, 1.05, 19.273], [5.502, 7.671, 16.218], [1.562, 2.384, 15.383], [0.209, 4.651, 18.158], [5.47, 6.546, 14.096], [3.764, 6.059, 16.167], [2.69, 4.897, 13.832], [1.967, 7.784, 16.346], [7.213, 7.147, 12.948], [9.047, 6.711, 15.931], [5.534, 1.922, 17.031], [5.304, 2.621, 13.006], [9.289, 3.435, 15.27], [8.839, 3.884, 10.357], [3.776, 8.626, 12.919], [3.715, 8.334, 20.062], [10.339, 4.234, 13.2]]}, "notes_on_the_results": {"known_limit": "Where our DFT code holds a lanthanide's 4f shell in the core, it uses pslibrary's PAW files with an added f projector. That projector was set by agreement with VASP, so a repeat in VASP isn't wholly independent. "}, "run_times": ["melt and quench of 2 cells with the learned potential PET-MAD, 64 runs (162 atoms): 2,609 to 7,715 s each on 4 vCPUs (AMD EPYC, Intel Xeon).", "r²SCAN relaxation in our DFT code, 124 runs (162 atoms): 99 to 851 s each on 16 vCPUs (AMD EPYC, Intel Xeon).", "HSE06 single point in our DFT code, 4 runs (162 atoms): 441 to 795 s each on 16 vCPUs (AMD EPYC, Intel Xeon)."]}